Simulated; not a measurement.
{"formula": "Fe3Si", "space_group": "I4/mmm", "property": "orbital make-up of the electronic states", "method": {"name": "r²SCAN, with Löwdin's projections of the states", "program": "our DFT code", "known_error": "In our tests on 61 crystals, our DFT code and VASP agreed within 0.05 eV on a centre and 1 point on a share nine times in ten, but another choice of orbitals often changes a share by 10 to 60% of itself, and typically moves a centre by 0.1 eV, or by 0.3 for an early metal's d and 0.7 for a metal's p."}, "notes": ["Our DFT code projects the states on free atoms' orbitals, made orthogonal by Löwdin's method, and our own script averages over energy, so counts and shares are approximate.", "A shell's centre is the mean energy of the middle 80% of its filled states, over all its element's atoms, and its marks are the means around their 10% and 90% points. Its count includes its share of the bonds, so a formally empty shell has one too.", "Energies are from the Fermi level, and states are counted down to −12 eV, or −17 for Si 3p. A shell may have gaps between its marks, so its centre is a mean and needn't be a level. Weight in a distant band can pull a mark far out, and the centre too.", "Densities of states are of both spins, and are converged to about 5%, except beside narrow peaks and in dips. Those at the Fermi level are averaged over about 0.1 eV, so beside a steep edge they take in its tail.", "The rest of the states lies in shells that aren't named, such as most elements' outer s, or in no orbital, as between the atoms. Most metals' empty p shells aren't projected on, so their neighbours' counts and shares take in part of that weight.", "The remaining notes are on the crystal's structure and ground state.", "r²SCAN puts the magnetic metals Cr, Fe and Co too low in energy beside many of their compounds, so one that has been made can seem unstable, most of all where that element is among its competing phases.", "r²SCAN can give a metal moments that are too large, or that the real one lacks, and can choose the wrong order."], "values": {"filled_shells": {"Fe 3d": {"electrons_per_atom": 6.8, "centre_eV": -2.89, "lower_mark_eV": -5.2, "upper_mark_eV": -1.0}, "Si 3p": {"electrons_per_atom": 3.3, "centre_eV": -4.73, "lower_mark_eV": -7.1, "upper_mark_eV": -1.5}}, "states_at_the_fermi_level_per_eV_per_atom": 0.41, "mean_states_per_eV_per_atom_in_ranges_from_the_fermi_level": {"−1.5 to 0 eV": 0.77, "−0.3 to 0 eV": 0.4, "0 to 0.3 eV": 0.53, "0 to 1.5 eV": 0.79}, "shares_at_the_fermi_level_percent": {"Fe 3d": 77, "Si 3p": 13, "the rest": 10}, "states_at_the_fermi_level_per_eV_per_atom_of_its_element": {"Fe 3d": 0.42, "Si 3p": 0.22}}, "structure": {"cell": {"a": 3.573, "c": 14.48}, "sites": [["Fe", "4c", 0, 0.5, 0], ["Fe", "4d", 0, 0.5, 0.25], ["Fe", "4e", 0, 0, 0.1215], ["Si", "4e", 0, 0, 0.3714]], "relaxed_in": "r²SCAN", "starting_structure": "a calculated one from the Alexandria database"}, "ground_state": {"method": "r²SCAN", "program": "our DFT code", "energy_above_hull_meV_per_atom": 20, "magnetic_order": "ferromagnetic"}, "notes_on_the_results": {"notes": ["Within 1.5 eV of the Fermi level the density of states, per eV and atom and averaged over about 0.1 eV, is highest (1.28) at −1.15 eV. Within 1.5 eV of the Fermi level it is lowest (0.39) at −0.10 eV.", "The remaining notes are on the crystal's structure and ground state.", "The crystal lies 20 meV per atom above another structure of this formula, one from our own calculations in space group Pm-3n."]}, "run_times": {"this_property": ["Our DFT code, r²SCAN single point with density of states (8 atoms, 10×10×10 k-mesh, 19×19×19 k-mesh for the density of states, spin-polarised): 56 s on 16 vCPUs (Intel Xeon)."]}}